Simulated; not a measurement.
{"formula": "CsMoH2Cl8", "space_group": "P-1", "property": "effective masses", "method": {"name": "r²SCAN+U+rVV10 without spin–orbit coupling or phonons, as the bare bands' conductivity masses, averaged over each edge's carriers at 300 K", "program": "The DFT code and BoltzTraP2 26.3.1"}, "notes": ["A carrier's mass is the harmonic mean over directions.", "The distance to the next band is the least at one k-point, among the states within 0.1 eV of the edge.", "The moments are held in their order, which a real crystal may have lost at 300 K. Another order, even of nearly the same energy, can halve or double a heavy mass.", "Values are capped at 50 mₑ. A heavier mass is only rough, and the interpolation's noise can make it far too light.", "These masses can depend strongly on the U, and with the same U two codes differed by a quarter in one of our tests. Real carriers in such a crystal may hop as small polarons, which are left out.", "The remaining notes are on the crystal's structure and ground state.", "r²SCAN+U+rVV10 can choose the wrong magnetic order, or give one to a crystal that really has none."], "caution": "Some of these results are doubtful; see the notes after them.", "structure": {"cell": {"a": 6.182, "b": 6.283, "c": 8.813, "alpha": 60.97, "beta": 91.52, "gamma": 81.65}, "sites": [["Cs", "1a", 0, 0, 0], ["Mo", "1b", 0, 0, 0.5], ["H", "2i", 0.3824, 0.4594, 0.7209], ["Cl", "2i", 0.2116, 0.69, 0.4574], ["Cl", "2i", 0.105, 0.3055, 0.2417], ["Cl", "2i", 0.3057, 0.0092, 0.6529], ["Cl", "2i", 0.4475, 0.3341, 0.8882]], "relaxed_in": "r²SCAN+U+rVV10 (U = 2.7 eV on Mo)", "starting_structure": "a calculated one from the Alexandria database"}, "values": {"electron_mass_mₑ": 5.4, "electron_masses_by_direction_mₑ": {"along a": 2.0, "at 4° from [011]": 22, "at 22° from [01−1]": "over 50"}, "electron_density_of_states_mass_mₑ": 6.2, "effective_density_of_conduction_states_at_300_K_per_cm3": 3.9e+20, "distance_to_the_next_conduction_band_of_its_spin_eV": 0.04, "hole_mass_mₑ": 10, "hole_masses_by_direction_mₑ": {"at 7° from c": 4.8, "at 8° from the normal to the bc plane": 18, "at 16° from the normal to the ac plane": 32}, "hole_density_of_states_mass_mₑ": 7.8, "effective_density_of_valence_states_at_300_K_per_cm3": 5.5e+20, "distance_to_the_next_valence_band_of_its_spin_eV": 0.35}, "ground_state": {"method": "r²SCAN+U+rVV10", "program": "dft", "energy_above_hull_meV_per_atom": 7, "magnetic_order": "antiferromagnetic"}, "notes_on_the_results": {"notes": ["Electrons: 2.04 mₑ along a, 21.8 at 4° from [011] and 52 at 22° from [01−1], with a harmonic mean of 5.40. Their density-of-states mass, with all bands and valleys, is 6.22 mₑ. At the edge's own wavevector, the next band of its spin lies 0.20 eV higher. Among the states within 0.1 eV of the edge, that vertical distance falls to about 0.04 eV.", "The magnetic cell is twice as large as the crystal's primitive cell. That folds the bands, so the next band can be the same one, brought from another wavevector.", "The remaining notes are on the crystal's structure and ground state.", "The crystal's relaxation moved far from the starting structure.", "The crystal's strongest bonds, judged by their lengths, formed layers before its relaxation, and now form a three-dimensional network.", "The gap in r²SCAN+U+rVV10 may be too narrow, but a U on Mo or W can also open a gap in a crystal that is really a metal."], "on_the_method": {"known_error": "We have no test on magnets or on bands as narrow as its electrons' and holes', whose masses depend strongly on the functional and the U, and whose real carriers often hop as small polarons."}}, "run_times": {"this_property": ["r²SCAN+U+rVV10 single point with band energies, 5 runs (24 atoms, 72 k-points, spin-polarised): from 39 s (bands at 50 k-points) to 2.4 min (bands at 320 k-points) on 16 vCPUs (Intel Xeon), summing to 7.4 min.", "BoltzTraP2, band interpolation and Boltzmann transport (24 atoms, 10 bands, 342 irreducible k-points): 4 s on 4 vCPUs (Intel Xeon).", "Together these used 2.0 vCPU-hours."]}}